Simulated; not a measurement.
{"formula": "CaYAgTe3", "space_group": "C2/m", "property": "relaxed structure and formation energy", "method": {"name": "r²SCAN+rVV10", "program": "dft"}, "notes": ["A learned potential took the relaxation's first steps, and DFT finished it. No distortion of lower symmetry was looked for, except any that an order of spins or orbitals brings, so the crystal may be unstable against one.", "The values with spin–orbit coupling rest on a further run, with no atom moved. All the others leave it out.", "The hull is built from a list of measured and predicted phases of these elements, in the same method. Most of those were relaxed by a learned potential and then loosely by DFT, which in a few left the potential's cell as it was.", "In our tests the cohesive energies of 22 transition metals missed by 0.4 eV per atom on average, and a compound carries its elements' errors in proportion.", "A label such as Te1 counts that element's sites, in the structure's order.", "The formation energy is relative to fcc Ag, fcc Ca, hcp Y (ferromagnetic in r²SCAN+rVV10, unlike the real metal; the moments lower that metal by about 40 meV per Y atom) and trigonal Te.", "Our list of phases has no other structure of this formula, so none was compared.", "r²SCAN+rVV10 puts Cu's and Ag's filled d levels too high, so such a compound's gap is typically 0.6 to 1.1 eV too narrow, and can close.", "With spin–orbit coupling a gap in r²SCAN+rVV10 is usually too narrow, so it needn't be nearer the real one than the gap without."], "caution": "Some of these results are doubtful; see the notes after them.", "values": {"formation_energy_eV_per_atom": -1.32, "energy_above_hull_meV_per_atom": 44, "cohesive_energy_eV_per_atom": 4.19, "band_gap_eV": 0.61, "gap_is_direct": false, "least_direct_gap_eV": 0.72, "density_g_per_cm3": 5.73, "volume_Å3_per_atom": 29.95, "magnetic_order": "none", "formation_energy_with_spin_orbit_eV_per_atom": -1.311, "band_gap_with_spin_orbit_eV": 0.49, "least_direct_gap_with_spin_orbit_eV": 0.68, "dimensions_of_bonding": 3, "is_polar": false, "nearest_neighbours_Å": {"Ag–Te": 2.79, "Y–Te": 3.06, "Ca–Te": 3.19}, "neighbours": {"Ag": "4 Te (1 at 2.79, 1 at 2.81 and 2 at 2.84 Å) and 2 Y at 3.55 Å [AgTe₄ tetrahedron, angles 95 to 120°]", "Ca": "7 Te at 3.19 to 3.66 Å", "Y": "6 Te (2 at 3.06, 2 at 3.07 and 2 at 3.12 Å) and 2 Ag at 3.55 Å [YTe₆ octahedron, angles 84 to 99°]", "Te1": "2 Ag at 2.81 Å (180° apart) and 4 Ca at 3.19 Å", "Te2": "4 Ag at 2.84 Å and 2 Y at 3.12 Å", "Te3": "3 Y (2 at 3.06 and 1 at 3.12 Å) and 2 Ca at 3.24 Å", "Te4": "1 Ag at 2.79 Å, 2 Y at 3.07 Å and 3 Ca (2 at 3.29 and 1 at 3.66 Å)"}, "shortest_distances_of_other_pairs_Å": {"Ag–Ag": 3.74, "Ag–Ca": 3.84}, "lowest_mixture_of_other_formulas": [{"formula": "Y2Te3", "space_group": "Fddd", "share_of_atoms": 0.417, "formation_energy_eV_per_atom": -1.685, "structure_is_from": "the Materials Project"}, {"formula": "CaTe", "space_group": "Fm-3m", "share_of_atoms": 0.333, "formation_energy_eV_per_atom": -1.927, "structure_is_from": "the Materials Project"}, {"formula": "Ag2Te", "space_group": "P2_1/c", "share_of_atoms": 0.25, "formation_energy_eV_per_atom": -0.081, "structure_is_from": "the Materials Project"}], "energy_above_that_mixture_meV_per_atom": 44}, "structure": {"cell": {"a": 19.569, "b": 4.284, "c": 8.782, "beta": 102.45}, "sites": [["Ag", "4i", 0.0414, 0, 0.713], ["Ca", "4i", 0.3761, 0, 0.9317], ["Y", "4i", 0.3367, 0, 0.4111], ["Te", "2a", 0, 0, 0], ["Te", "2d", 0, 0.5, 0.5], ["Te", "4i", 0.1735, 0, 0.3463], ["Te", "4i", 0.1845, 0, 0.8455]], "relaxed_in": "r²SCAN+rVV10", "before_relaxation": {"source": "a calculated one from the Open Quantum Materials Database", "space_group": "C2/m", "cell": {"a": 19.591, "b": 4.301, "c": 8.858, "beta": 102.23}, "sites": [["Ag", "4i", 0.0427, 0, 0.714], ["Ca", "4i", 0.3753, 0, 0.9299], ["Y", "4i", 0.3365, 0, 0.4096], ["Te", "2a", 0, 0, 0], ["Te", "2d", 0, 0.5, 0.5], ["Te", "4i", 0.1729, 0, 0.3473], ["Te", "4i", 0.1867, 0, 0.8482]]}}, "notes_on_the_results": {"notes": ["With a gap as narrow as this crystal's, r²SCAN+rVV10 can put the wrong valley lowest, as it does in Ge.", "Through its 4 Te, Ag shares edges with 1 Ag, 2 Ca and 2 Y, and corners with 5 Ag (Ag–Te–Ag 98 to 180°), 3 Ca and 2 Y. Through its 7 Te, Ca shares faces with 2 Ca, edges with 2 Ag, 3 Ca and 4 Y, and corners with 3 Ag, 2 Ca and 4 Y. Through its 6 Te, Y shares edges with 2 Ag, 4 Ca and 4 Y, and corners with 2 Ag, 4 Ca and 1 Y (Y–Te–Y 180°).", "No moments survive from a start with parallel spins.", "The band gap is indirect, from Γ to the zone-boundary point k = (1, 0, 0). The least direct gap lies at the zone-boundary point k = (1, 0, 0). Here k is in the reciprocal axes of the conventional cell."], "on_the_method": {"known_error": "On compounds with a large volume per atom in our tests, it missed measured formation enthalpies by 0.06 eV per atom and volumes by 1.7% on average. Its competing phases and elements may have used any of our builds. Put on one zero, their energies agreed within 0.13 meV per atom in nine of ten, but about one magnetic run in fifty ended in another state."}}, "run_times": {"relaxation_and_ground_state": ["The learned potential PET-MAD, first guess at the structure, which DFT may not use (12 atoms): 15 s on 4 vCPUs (AMD EPYC).", "r²SCAN+rVV10 single point, 2 runs (12 atoms, 36 k-points): 15 s and 28 s (spin-polarised) on 4 vCPUs (Intel Xeon).", "r²SCAN+rVV10 single point, 2 runs (12 atoms, 120 k-points): 14 s each on 16 vCPUs (Intel Xeon).", "r²SCAN+rVV10 relaxation (12 atoms, 60 k-points, 5 steps): 12 s on 16 vCPUs (Intel Xeon).", "r²SCAN+rVV10 single point with band energies, 3 runs (12 atoms, 80 k-points): from 9 s (bands at 23 k-points) to 30 s (bands at 146 k-points) on 16 vCPUs (Intel Xeon), summing to 50 s.", "r²SCAN+rVV10+SOC single point with band energies, 2 runs (12 atoms, 36 k-points): 15 s (with a search for the band edges over many further k-points) and 20 s (bands at 12 k-points) on 16 vCPUs (Intel Xeon).", "Together these used 37 vCPU-minutes."]}}